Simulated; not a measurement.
{"material": "Cr(110) on V-ended V₃Si(111) (A15 structure)", "family": "metal films on silicides and a germanide", "design": {"metal": "Cr(110)", "substrate": "V3Si(111):V"}, "interface": "Cr(110) on V-ended V₃Si(111) (A15 structure)", "metal_structure": "bcc", "model": "A clean film on a clean face, at 0 K. It is strained to a common cell with at least six of its atoms to a layer, and never to a smaller one or a multiple of that, even where the two lattices match, so it usually meets the face at many different sites. The work of adhesion is the work to part them, or twice the metal's surface energy if that is less. The contact angle follows from it by the Young–Dupré equation.", "method": "r²SCAN+rVV10 with PAW at 450 eV, in our DFT code. The learned potential PET-MAD searched for the face's reconstruction and the film's placing, and DFT relaxed the lowest that it found, with the ceramic's lower half held and the film's outer layers rigid. There is no dipole correction. Each material's crystal and surface energy, and an insulator's band edges, were calculated once beforehand, and aren't among this design's timed runs.", "check_against_measurements": {"summary": "No measurement of wetting was found for these crystals, so the values are unchecked. On insulating oxides and halides, the same method's changes were 0.73 J/m² off, against 0.84 for predicting none.", "properties": {}}, "known_limit": "The work to part is the strained film's, while the metal's surface energy is the unstrained one. The contact angle, the cap on the work of adhesion and any interface energy therefore mix the two, and may be biased where the strain changes the film's area by over 5%, as it does in this cell. The size of that bias wasn't calculated.", "warnings": ["This face's ending names its highest atoms, or an ionic crystal's highest cation, which needn't make up its whole outer plane.", "To fit the cell, the film is strained by over 7% in one direction, far more than a thick film would hold. The work to part is that strained film's, while the metal's surface energy, which sets the contact angle and caps the work of adhesion, is the unstrained one.", "This method makes chromium far too magnetic, with 2.4 to 2.8 μB inside test films and a lattice constant of 2.945 Å in our DFT code, and 2.7 μB and 2.950 Å for the crystal in VASP, against a measured 0.62 μB and 2.884 Å (as quoted by Harris-Lee et al. 2021, arXiv:2103.02532). Held nonmagnetic, in cells of other strains, its surface energy was a quarter higher, and its work to part about 0.1 J/m² higher on three oxides and 1.0 higher on one nitride. So its values needn't be real chromium's.", "The pair was screened for reactions by a potential with no spin, which can miss this metal's."], "caution": "Some of these results are doubtful; see the notes after them.", "work_of_adhesion_J_per_m2": 4.06, "work_to_part_J_per_m2": 4.06, "work_to_part_before_sides_relax_J_per_m2": 4.5, "work_to_part_by_PET_MAD_J_per_m2": 4.76, "given_back_as_sides_relax_J_per_m2": {"film": 0.17, "ceramic": 0.28}, "contact_angle_degrees": 73, "metal_surface_energy_J_per_m2": 3.13, "ceramic_surface_energy_mean_of_both_faces_J_per_m2": 2.97, "first_layer_above_highest_ceramic_atom_angstrom": 1.91, "first_layer_to_nearest_ceramic_atom": {"Cr–V": {"least_angstrom": 2.28, "mean_angstrom": 2.51, "film_atoms": 20, "film_atoms_near_the_least": 14, "near_means_within_angstrom": 0.35}, "Cr–Si": {"least_angstrom": 2.62, "mean_angstrom": 3.45, "film_atoms": 20, "film_atoms_near_the_least": 5, "near_means_within_angstrom": 0.35}}, "in_the_top_angstrom_of_a_cell_of_the_bare_face": "3 V and 1 Si", "area_angstrom2": 113.2, "film_principal_strains": [0.0194, -0.0944], "angle_as_laid_between_film_shortest_in_plane_bond_and_face_shortest_repeat_degrees": 21.8, "k_mesh": [4, 2, 1], "crystals": ["V₃Si is indexed in Pm-3n, with a = 4.668 Å, as DFT relaxed it. It started from the Crystallography Open Database's entry 2300555, which PET-MAD relaxed first."], "structure_relaxed_by_PET_MAD": {"cell_angstrom": [[6.602, 0.0, 0.0], [3.301, 17.153, 0.0], [0.0, 0.0, 28.654]], "elements": ["V", "V", "V", "V", "V", "V", "V", "V", "V", "Si", "Si", "Si", "V", "V", "V", "V", "V", "V", "V", "V", "V", "Si", "Si", "Si", "V", "V", "V", "V", "V", "V", "V", "V", "V", "Si", "Si", "Si", "V", "V", "V", "V", "V", "V", "V", "V", "V", "Si", "Si", "Si", "V", "V", "V", "V", "V", "V", "V", "V", "V", "Si", "Si", "Si", "V", "V", "V", "V", "V", "V", "V", "V", "V", "Si", "Si", "Si", "V", "V", "V", "V", "V", "V", "V", "V", "V", "Si", "Si", "Si", "V", "V", "V", "V", "V", "V", "V", "V", "V", "Si", "Si", "Si", "Cr", "Cr", "Cr", "Cr", "Cr", "Cr", "Cr", "Cr", "Cr", "Cr", "Cr", "Cr", "Cr", "Cr", "Cr", "Cr", "Cr", "Cr", "Cr", "Cr", "Cr", "Cr", "Cr", "Cr", "Cr", "Cr", "Cr", "Cr", "Cr", "Cr", "Cr", "Cr", "Cr", "Cr", "Cr", "Cr", "Cr", "Cr", "Cr", "Cr", "Cr", "Cr", "Cr", "Cr", "Cr", "Cr", "Cr", "Cr", "Cr", "Cr", "Cr", "Cr", "Cr", "Cr", "Cr", "Cr", "Cr", "Cr", "Cr", "Cr", "Cr", "Cr", "Cr", "Cr", "Cr", "Cr", "Cr", "Cr", "Cr", "Cr", "Cr", "Cr", "Cr", "Cr", "Cr", "Cr", "Cr", "Cr", "Cr", "Cr"], "positions_angstrom": [[7.344, 13.543, 15.216], [0.559, 2.277, 15.196], [3.857, 8.3, 15.302], [5.166, 15.135, 15.295], [5.032, 3.957, 15.251], [8.218, 10.086, 15.252], [7.654, 16.256, 15.269], [7.67, 5.13, 15.245], [4.029, 11.067, 15.159], [3.418, 16.968, 14.944], [3.407, 5.828, 14.806], [6.355, 11.457, 14.592], [9.149, 14.613, 14.126], [2.503, 3.284, 14.313], [5.713, 9.076, 14.224], [4.921, 13.385, 13.931], [4.847, 1.816, 14.384], [1.611, 7.73, 14.289], [2.502, 11.936, 13.896], [2.54, 0.424, 14.352], [5.893, 6.327, 14.31], [6.65, 15.205, 13.278], [6.634, 3.839, 13.316], [3.225, 9.554, 13.259], [4.111, 15.72, 12.761], [4.081, 4.294, 12.782], [7.324, 9.994, 12.709], [5.02, 0.027, 12.814], [1.708, 5.808, 12.789], [4.878, 11.464, 12.604], [7.421, 12.81, 12.652], [0.886, 1.342, 12.814], [4.177, 7.15, 12.789], [3.28, 13.371, 11.97], [3.315, 1.896, 12.157], [6.614, 7.623, 12.133], [5.79, 16.701, 11.396], [5.784, 5.268, 11.414], [2.433, 10.968, 11.316], [8.28, 15.274, 11.368], [1.687, 3.806, 11.411], [4.961, 9.49, 11.368], [5.771, 13.815, 11.336], [5.773, 2.367, 11.427], [2.452, 8.076, 11.382], [0.009, 0.009, 10.723], [3.309, 5.719, 10.73], [6.586, 11.425, 10.662], [4.126, 11.912, 10.025], [4.126, 0.476, 10.025], [7.427, 6.194, 10.025], [8.253, 13.341, 10.025], [1.65, 1.906, 10.025], [4.952, 7.624, 10.025], [4.126, 14.771, 10.025], [4.126, 3.335, 10.025], [7.427, 9.053, 10.025], [6.602, 15.247, 9.377], [6.602, 3.812, 9.377], [3.301, 9.53, 9.377], [5.755, 12.909, 8.697], [5.755, 1.474, 8.697], [2.454, 7.191, 8.697], [5.001, 17.15, 8.696], [5.001, 5.715, 8.696], [8.302, 11.433, 8.696], [9.051, 15.682, 8.696], [2.449, 4.247, 8.696], [5.75, 9.965, 8.696], [3.301, 13.341, 8.047], [3.301, 1.906, 8.047], [6.602, 7.624, 8.047], [7.509, 13.819, 7.311], [0.906, 2.384, 7.311], [4.208, 8.101, 7.311], [4.912, 15.176, 7.311], [4.912, 3.741, 7.311], [8.213, 9.459, 7.311], [7.386, 16.746, 7.31], [7.386, 5.311, 7.31], [4.085, 11.029, 7.31], [6.602, 0.0, 6.842], [3.301, 5.718, 6.842], [6.602, 11.436, 6.842], [9.188, 14.87, 6.089], [2.586, 3.434, 6.089], [5.887, 9.152, 6.089], [4.981, 13.197, 6.089], [4.981, 1.762, 6.089], [1.68, 7.479, 6.089], [2.335, 11.959, 6.088], [2.335, 0.524, 6.088], [5.636, 6.241, 6.088], [6.601, 15.247, 5.5], [6.601, 3.812, 5.5], [3.3, 9.529, 5.5], [9.708, 4.58, 16.991], [7.8, 1.175, 17.105], [11.476, 13.197, 16.848], [9.486, 9.709, 17.204], [7.326, 6.393, 17.121], [12.068, 2.858, 17.175], [13.306, 16.774, 17.186], [9.079, 15.042, 16.933], [13.767, 11.512, 17.037], [11.787, 8.005, 17.124], [11.817, 5.572, 16.986], [9.898, 2.091, 16.779], [13.479, 14.244, 17.22], [11.7, 10.484, 17.046], [9.472, 7.069, 17.014], [7.59, 3.752, 17.144], [5.605, 0.465, 17.068], [11.136, 15.932, 17.23], [9.262, 12.401, 16.873], [7.309, 8.806, 16.995], [10.709, 6.336, 19.068], [8.753, 2.926, 19.051], [12.373, 14.938, 19.107], [10.433, 11.539, 19.005], [8.431, 8.052, 19.086], [6.411, 4.657, 19.088], [11.053, 1.239, 19.094], [10.057, 16.664, 19.096], [8.133, 13.231, 19.026], [12.738, 9.792, 19.05], [10.876, 3.788, 19.034], [8.928, 0.415, 19.092], [12.573, 12.349, 19.009], [10.572, 8.905, 19.083], [8.572, 5.489, 19.074], [6.594, 2.082, 19.108], [14.553, 15.825, 19.103], [10.25, 14.056, 18.987], [8.278, 10.662, 19.014], [12.873, 7.215, 19.052], [9.744, 4.648, 21.072], [7.763, 1.217, 21.072], [11.394, 13.224, 21.072], [9.413, 9.794, 21.072], [7.433, 6.363, 21.072], [12.054, 2.932, 21.072], [13.375, 16.655, 21.072], [9.083, 14.939, 21.072], [13.705, 11.509, 21.072], [11.724, 8.078, 21.072], [11.889, 5.505, 21.072], [9.909, 2.075, 21.072], [13.54, 14.082, 21.072], [11.559, 10.651, 21.072], [9.578, 7.221, 21.072], [7.598, 3.79, 21.072], [5.617, 0.359, 21.072], [11.229, 15.797, 21.072], [9.248, 12.366, 21.072], [7.268, 8.936, 21.072], [10.734, 6.363, 23.154], [8.753, 2.932, 23.154], [12.384, 14.939, 23.154], [10.404, 11.509, 23.154], [8.423, 8.078, 23.154], [6.442, 4.648, 23.154], [11.064, 1.217, 23.154], [10.074, 16.655, 23.154], [8.093, 13.224, 23.154], [12.714, 9.794, 23.154], [10.899, 3.79, 23.154], [8.918, 0.359, 23.154], [12.549, 12.366, 23.154], [10.569, 8.936, 23.154], [8.588, 5.505, 23.154], [6.608, 2.075, 23.154], [14.53, 15.797, 23.154], [10.239, 14.082, 23.154], [8.258, 10.651, 23.154], [12.88, 7.221, 23.154]]}, "structure_relaxed_by_DFT": {"cell_angstrom": [[6.602, 0.0, 0.0], [3.301, 17.153, 0.0], [0.0, 0.0, 28.654]], "elements": ["V", "V", "V", "V", "V", "V", "V", "V", "V", "Si", "Si", "Si", "V", "V", "V", "V", "V", "V", "V", "V", "V", "Si", "Si", "Si", "V", "V", "V", "V", "V", "V", "V", "V", "V", "Si", "Si", "Si", "V", "V", "V", "V", "V", "V", "V", "V", "V", "Si", "Si", "Si", "V", "V", "V", "V", "V", "V", "V", "V", "V", "Si", "Si", "Si", "V", "V", "V", "V", "V", "V", "V", "V", "V", "Si", "Si", "Si", "V", "V", "V", "V", "V", "V", "V", "V", "V", "Si", "Si", "Si", "V", "V", "V", "V", "V", "V", "V", "V", "V", "Si", "Si", "Si", "Cr", "Cr", "Cr", "Cr", "Cr", "Cr", "Cr", "Cr", "Cr", "Cr", "Cr", "Cr", "Cr", "Cr", "Cr", "Cr", "Cr", "Cr", "Cr", "Cr", "Cr", "Cr", "Cr", "Cr", "Cr", "Cr", "Cr", "Cr", "Cr", "Cr", "Cr", "Cr", "Cr", "Cr", "Cr", "Cr", "Cr", "Cr", "Cr", "Cr", "Cr", "Cr", "Cr", "Cr", "Cr", "Cr", "Cr", "Cr", "Cr", "Cr", "Cr", "Cr", "Cr", "Cr", "Cr", "Cr", "Cr", "Cr", "Cr", "Cr", "Cr", "Cr", "Cr", "Cr", "Cr", "Cr", "Cr", "Cr", "Cr", "Cr", "Cr", "Cr", "Cr", "Cr", "Cr", "Cr", "Cr", "Cr", "Cr", "Cr"], "positions_angstrom": [[7.275, 13.568, 15.206], [0.544, 2.311, 15.21], [3.816, 8.307, 15.278], [5.164, 15.189, 15.278], [5.014, 3.974, 15.197], [8.276, 9.958, 15.188], [7.682, 16.184, 15.277], [7.62, 5.078, 15.234], [4.046, 11.043, 15.158], [3.409, 17.03, 14.862], [3.349, 5.818, 14.765], [6.427, 11.41, 14.549], [9.144, 14.638, 14.098], [2.474, 3.326, 14.278], [5.682, 9.059, 14.172], [4.933, 13.388, 13.983], [4.899, 1.836, 14.357], [1.605, 7.699, 14.212], [2.476, 11.932, 13.951], [2.552, 0.407, 14.331], [5.856, 6.278, 14.291], [6.638, 15.213, 13.26], [6.629, 3.831, 13.289], [3.25, 9.543, 13.222], [4.137, 15.72, 12.737], [4.098, 4.288, 12.77], [7.353, 9.972, 12.688], [4.986, 0.023, 12.784], [1.668, 5.781, 12.763], [4.896, 11.447, 12.599], [7.448, 12.823, 12.638], [0.865, 1.372, 12.795], [4.148, 7.158, 12.769], [3.294, 13.364, 11.972], [3.307, 1.896, 12.126], [6.6, 7.611, 12.088], [5.774, 16.706, 11.397], [5.756, 5.274, 11.413], [2.438, 10.979, 11.322], [8.296, 15.268, 11.379], [1.694, 3.808, 11.398], [4.975, 9.509, 11.363], [5.769, 13.8, 11.345], [5.767, 2.353, 11.418], [2.445, 8.054, 11.37], [0.007, 0.009, 10.711], [3.305, 5.718, 10.714], [6.593, 11.426, 10.658], [4.126, 11.912, 10.025], [4.126, 0.476, 10.025], [7.427, 6.194, 10.025], [8.253, 13.341, 10.025], [1.65, 1.906, 10.025], [4.952, 7.624, 10.025], [4.126, 14.771, 10.025], [4.126, 3.335, 10.025], [7.427, 9.053, 10.025], [6.602, 15.247, 9.377], [6.602, 3.812, 9.377], [3.301, 9.53, 9.377], [5.755, 12.909, 8.697], [5.755, 1.474, 8.697], [2.454, 7.191, 8.697], [5.001, 17.15, 8.696], [5.001, 5.715, 8.696], [8.302, 11.433, 8.696], [9.051, 15.682, 8.696], [2.449, 4.247, 8.696], [5.75, 9.965, 8.696], [3.301, 13.341, 8.047], [3.301, 1.906, 8.047], [6.602, 7.624, 8.047], [7.509, 13.819, 7.311], [0.906, 2.384, 7.311], [4.208, 8.101, 7.311], [4.912, 15.176, 7.311], [4.912, 3.741, 7.311], [8.213, 9.459, 7.311], [7.386, 16.746, 7.31], [7.386, 5.311, 7.31], [4.085, 11.029, 7.31], [6.602, 0.0, 6.842], [3.301, 5.718, 6.842], [6.602, 11.436, 6.842], [9.188, 14.87, 6.089], [2.586, 3.434, 6.089], [5.887, 9.152, 6.089], [4.981, 13.197, 6.089], [4.981, 1.762, 6.089], [1.68, 7.479, 6.089], [2.335, 11.959, 6.088], [2.335, 0.524, 6.088], [5.636, 6.241, 6.088], [6.601, 15.247, 5.5], [6.601, 3.812, 5.5], [3.3, 9.529, 5.5], [9.668, 4.607, 17.079], [7.778, 1.173, 17.261], [11.449, 13.206, 17.016], [9.469, 9.754, 17.341], [7.339, 6.375, 17.255], [12.061, 2.872, 17.289], [13.303, 16.742, 17.289], [9.086, 15.007, 17.049], [13.734, 11.51, 17.128], [11.755, 8.008, 17.226], [11.835, 5.513, 17.135], [9.871, 2.1, 16.842], [13.48, 14.235, 17.349], [11.649, 10.509, 17.176], [9.504, 7.13, 17.159], [7.546, 3.768, 17.349], [5.61, 0.445, 17.168], [11.165, 15.908, 17.392], [9.251, 12.372, 16.974], [7.302, 8.87, 17.186], [10.701, 6.33, 19.304], [8.743, 2.926, 19.311], [12.357, 14.954, 19.364], [10.412, 11.52, 19.291], [8.406, 8.054, 19.344], [6.405, 4.643, 19.349], [11.041, 1.231, 19.33], [10.044, 16.665, 19.359], [8.094, 13.237, 19.292], [12.722, 9.776, 19.318], [10.861, 3.779, 19.291], [8.908, 0.402, 19.365], [12.546, 12.363, 19.286], [10.568, 8.899, 19.338], [8.563, 5.495, 19.34], [6.587, 2.066, 19.364], [14.523, 15.838, 19.342], [10.22, 14.068, 19.276], [8.257, 10.659, 19.306], [12.854, 7.195, 19.342], [9.728, 4.645, 21.453], [7.747, 1.215, 21.453], [11.378, 13.222, 21.453], [9.398, 9.791, 21.453], [7.417, 6.361, 21.453], [12.039, 2.93, 21.453], [13.359, 16.652, 21.453], [9.068, 14.937, 21.453], [13.689, 11.506, 21.453], [11.709, 8.076, 21.453], [11.874, 5.503, 21.454], [9.893, 2.072, 21.454], [13.524, 14.079, 21.454], [11.544, 10.649, 21.454], [9.563, 7.218, 21.454], [7.582, 3.788, 21.454], [5.602, 0.357, 21.454], [11.214, 15.795, 21.454], [9.233, 12.364, 21.454], [7.252, 8.934, 21.454], [10.718, 6.361, 23.536], [8.738, 2.93, 23.536], [12.369, 14.937, 23.536], [10.388, 11.506, 23.536], [8.408, 8.076, 23.536], [6.427, 4.645, 23.536], [11.048, 1.215, 23.536], [10.058, 16.652, 23.536], [8.077, 13.222, 23.536], [12.699, 9.791, 23.536], [10.883, 3.788, 23.536], [8.903, 0.357, 23.536], [12.534, 12.364, 23.536], [10.553, 8.934, 23.536], [8.573, 5.503, 23.536], [6.592, 2.072, 23.536], [14.515, 15.795, 23.536], [10.223, 14.079, 23.536], [8.242, 10.649, 23.536], [12.864, 7.218, 23.536]]}, "notes_on_the_results": {"warnings": ["Some of the ceramic's atoms have moments in the joined cell, so its bare slab was relaxed with spin too, from those moments. That lowered it by 0.12 J/m², with moments that ended at up to 1.61 μB. The work to part allows for this, though only roughly, since the two cells' moments needn't be arranged alike. The ceramic's surface energy doesn't."]}, "run_times": ["search of a film's placings with PET-MAD (176 atoms): 114 s on 16 vCPUs (AMD EPYC).", "r²SCAN+rVV10 relaxation of a slab in our DFT code (176 atoms): 2,969 s on 60 vCPUs (AMD EPYC).", "r²SCAN+rVV10 relaxation of a slab in our DFT code, 5 runs (80 to 96 atoms): 62 to 2,134 s each on 16 vCPUs (AMD EPYC)."]}